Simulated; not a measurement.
{"formula": "Am3AsSe2", "space_group": "Immm", "property": "band gap", "method": {"name": "HSE06, without phonons or spin–orbit coupling", "program": "dft"}, "notes": ["HSE06 exaggerates a metal's splitting of the spins, and can make a half-metal of one that really has no such gap, or no moments.", "The calculation keeps the crystal's symmetry, so it could miss a gap that needs orbitals or charges to order, or atoms to pair.", "The remaining notes are on the crystal's structure and ground state.", "Nearly all the compounds of Am from which the hull is built are copies of like elements' compounds, so a missing competing phase is likelier than usual.", "A partly filled 5f shell has several states in r²SCAN, and a calculation can end in one that is up to 0.1 eV per atom above the lowest, with another gap and another ranking of the magnetic orders. In our tests, r²SCAN's volumes for metals with moments on americium ran from 4 to 15% too large. In our tests against measurement, r²SCAN bound trivalent americium too weakly, by about 0.8 eV for each Am atom, and tetravalent by 0.4. So it can make americium divalent where it really isn't.", "The ground state's moments on americium are the spins alone, without the orbital moments that spin–orbit coupling brings. In trivalent americium, the usual kind, the orbital moment cancels the spin, so americium may really have no moment.", "DFT can miss strong correlation in the 5f bands of americium, so the real states at the Fermi level may be quite different.", "r²SCAN+rVV10 can give a metal moments that are too large, or that the real one lacks, and can choose the wrong order."], "caution": "Some of these results are doubtful; see the notes after them.", "values": {"band_gap_eV": 0.0, "gap_of_one_spin_eV": 1.72}, "structure": {"cell": {"a": 4.224, "b": 5.968, "c": 12.682}, "sites": [["Am", "2a", 0, 0, 0], ["Am", "4i", 0, 0, 0.3365], ["As", "2d", 0.5, 0, 0.5], ["Se", "4j", 0.5, 0, 0.1681]], "relaxed_in": "r²SCAN+rVV10", "starting_structure": "a guess, made by putting other elements into another crystal's structure, with its cell estimated from like compounds, by learned potentials and a fit to DFT's volumes"}, "ground_state": {"method": "r²SCAN+rVV10", "program": "dft", "energy_above_hull_meV_per_atom": 0, "band_gap_eV": 0.0, "band_gap_with_spin_orbit_eV": 0.0, "magnetic_order": "ferromagnetic"}, "notes_on_the_results": {"notes": ["It is a half-metal in HSE06: the minority spin has a gap of 1.72 eV, with the Fermi level about 0.9 eV above the gap's lower edge.", "In r²SCAN+rVV10 it is a half-metal too.", "The remaining notes are on the crystal's structure and ground state.", "Spin–orbit coupling takes the ground state's density of states at the Fermi level from 0.64 to 1.52 per eV per atom. So large a change may come from a sharp peak, and is then unreliable."], "on_the_method": {"known_error": "In our tests HSE06 and r²SCAN disagreed on which magnets are half-metals, as on Co₂MnSi and Co₂FeSi, and we have no test of one spin's gap against measurement."}}, "run_times": {"this_property": ["HSE06 single point with band energies, 2 runs (6 atoms, 135 k-points, bands at 11 k-points, spin-polarised): 7.3 to 7.6 min each on 16 vCPUs (Intel Xeon).", "PBEsol+U single point, 3 runs (6 atoms, 16 k-points, spin-polarised): 5 to 8 s each on 4 vCPUs, summing to 20 s.", "PBEsol+U search for the lowest filling of the orbitals (6 atoms, 16 k-points, spin-polarised, light settings): 8 s on 4 vCPUs (Intel Xeon).", "Together these used 4.0 vCPU-hours."]}}